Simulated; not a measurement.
{"formula": "U4As3N4", "space_group": "Amm2", "property": "electric field gradients and quadrupole couplings", "method": {"name": "r²SCAN", "program": "dft", "known_error": "In our tests on 74 crystals, none a known magnet or with a U, 83 quadrupole couplings lay typically 10% from the measured ones, but small ones can be far off, and in four salts with nearly degenerate d orbitals Fe's Mössbauer splittings were mostly 1.6 to 3 times too large."}, "notes": ["The gradients are for atoms at rest. Vzz is the tensor's principal value of largest size. A coupling is the size of eQVzz/h, for the isotope's tabulated quadrupole moment Q (Stone, IAEA, INDC(NDS)-0833, 2021). A site's number counts its element's sites in the structure's order.", "Spin–orbit coupling is left out, which can move the gradients at and beside U. In our tests it moved some heavy elements' by next to nothing, and Bi's in Bi₂Se₃ by over half.", "The gradients are those of the magnetic state, whose order, uneven filling of the orbitals or slight distortion can give a site a gradient or an asymmetry that the structure's symmetry forbids. Where it makes a site's atoms differ, the largest is given. An NQR line leaves out the hyperfine field of that order, which would split it.", "The remaining notes are on the crystal's structure and ground state.", "A partly filled 5f shell has several states in r²SCAN, and a calculation can end in one that is up to 0.1 eV per atom above the lowest, with another gap and another ranking of the magnetic orders. In our tests, r²SCAN's volumes for metals with moments on uranium ran from 4% too small to 7% too large. In our tests against measurement, r²SCAN bound U₂N₃ too strongly, by 0.12 to 0.15 eV per atom, though it had UN's formation energy right.", "DFT can miss strong correlation in the 5f bands of uranium, so the real states at the Fermi level may be quite different.", "r²SCAN can give a metal moments that are too large, or that the real one lacks, and can choose the wrong order."], "caution": "Some of these results are doubtful; see the notes after them.", "structure": {"cell": {"a": 7.905, "b": 3.88, "c": 12.553}, "sites": [["U", "2a", 0, 0, 0], ["U", "2b", 0.5, 0, 0.0112], ["U", "4c", 0.24, 0, 0.6875], ["As", "2a", 0, 0, 0.3177], ["As", "4c", 0.328, 0, 0.3616], ["N", "2a", 0, 0, 0.5905], ["N", "2b", 0.5, 0, 0.6109], ["N", "4c", 0.2483, 0, 0.0952]], "relaxed_in": "r²SCAN", "starting_structure": "a guess, made by putting other elements into another crystal's structure, and relaxing or resizing it with learned potentials"}, "values": {"sites": {"U1": {"Vzz_1e21_V_per_m2": null}, "U2": {"Vzz_1e21_V_per_m2": null}, "U3": {"Vzz_1e21_V_per_m2": null}, "As1": {"Vzz_1e21_V_per_m2": 24.5, "asymmetry": 0.04, "Vzz_axis": "along a (towards a neighbouring As)", "isotope": "75As", "quadrupole_coupling_size_MHz": 184, "highest_NQR_line_MHz": 92.2}, "As2": {"Vzz_1e21_V_per_m2": 28.0, "asymmetry": 0.1, "Vzz_axis": "towards a neighbouring As", "isotope": "75As", "quadrupole_coupling_size_MHz": 210, "highest_NQR_line_MHz": 105}, "N1": {"Vzz_1e21_V_per_m2": -0.23, "asymmetry": 0.57, "isotope": "14N", "quadrupole_coupling_size_MHz": 0.114, "highest_NQR_line_MHz": 0.102}, "N2": {"Vzz_1e21_V_per_m2": -0.41, "asymmetry": 0.49, "isotope": "14N", "quadrupole_coupling_size_MHz": 0.2, "highest_NQR_line_MHz": 0.175}, "N3": {"Vzz_1e21_V_per_m2": 0.4, "asymmetry": 0.85, "isotope": "14N", "quadrupole_coupling_size_MHz": 0.199, "highest_NQR_line_MHz": 0.192}}}, "ground_state": {"method": "r²SCAN", "program": "dft", "energy_above_hull_meV_per_atom": 0, "magnetic_order": "ferromagnetic"}, "notes_on_the_results": {"notes": ["In 10²¹ V/m², Vzz comes out as −25.3 (asymmetry 0.34) at U1, +10.3 (asymmetry 0.95) at U2 and +11.2 (asymmetry 0.59) at U3. That isn't given as a value, since the f shell may be partly filled, and this calculation can't be relied on for which of its orbitals are filled.", "By Löwdin's projections, As1's p orbital along the axis of Vzz holds 0.95 electrons, and the two across it 1.27 each on average; As2's p orbital along the axis of Vzz holds 0.92 electrons, and the two across it 1.27 each on average. These counts move charge from anions to cations, so they compare only between sites with like neighbours, and to about 0.03 electron. In our tests such counts followed large changes of a gradient, but not always those of about 10%.", "At N1, N2 and N3, a coarser mesh of k-points may change the gradient by up to a quarter, or by 0.04 × 10²¹ V/m² where it is small.", "Where the asymmetry is near 1, Vzz's sign and axis say little.", "The remaining notes are on the crystal's structure and ground state.", "The ground state's moments on uranium are the spins alone, without the orbital moments that spin–orbit coupling brings. The real moments on uranium, and their order, may be quite different, and in many such metals they vanish.", "Spin–orbit coupling takes the ground state's density of states at the Fermi level from 0.51 to 0.70 per eV per atom. So large a change may come from a sharp peak, and is then unreliable."]}, "run_times": {"this_property": ["r²SCAN single point with electric field gradients, 2 runs (11 atoms, spin-polarised): 3.2 min (540 k-points) and 5.0 min (1,120 k-points) on 16 vCPUs (Intel Xeon).", "r²SCAN single point (11 atoms, 640 k-points, spin-polarised): 2.6 min on 16 vCPUs (Intel Xeon).", "Together these used 2.9 vCPU-hours."]}}